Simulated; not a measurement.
{"formula": "RuRh3In4", "space_group": "P4/mmm", "property": "optical response and colour of a metal", "method": {"name": "r²SCAN", "program": "dft", "known_error": "In our tests on 21 metals, its reflectance near 633 nm missed the measured one by 4 percentage points in the median, but by 19 to 28 in copper, TiN and AuAl₂, and in an earlier test by 38 in VN."}, "notes": ["The spectrum is that of independent particles, without local fields or spin–orbit coupling. The free electrons' damping isn't calculated, but taken as 0.1 eV. The transitions between bands are smeared by 0.1 eV, and their lifetimes, which would smooth peaks and dips, are left out.", "A reflectance is a flat surface's at normal incidence, and the colour is that of its mirror reflection in daylight. They and ε are means over polarisations. The film is free-standing and has that mean ε, and the sunlight is AM1.5G. The sphere is far smaller than the wavelength, and a value for a range is a mean over photon energy.", "The lowest plasmon is taken as the first energy at which ε₁ rises through zero with an ε₂ under 2, or under 5 if that zero is sharp. The strongest peak of energy loss can lie far higher. Over 8 eV ε₁ often grazes zero, so the plasmon can be many eV wide, and another zero could have counted. Its energy hasn't been tested against measurement."], "values": {"unscreened_plasma_energy_of_free_electrons_eV": 4.07, "least_unscreened_plasma_energy_over_polarisations_eV": 3.99, "polarisation_of_plasmon_and_onset": "none, as they are those of the mean ε", "lowest_plasmon_eV": 12.86, "interband_onset_eV": null, "reflectance_percent": {"450 nm": 47, "550 nm": 48, "633 nm": 50, "650 nm": 50}, "permittivity_at_633_nm": {"ε1": 0.45, "ε2": 16}, "interband_ε2": {"0.5 eV": 36, "0.75 eV": 28, "1 eV": 26, "1.25 eV": 24, "1.5 eV": 19, "2 eV": 16, "3 eV": 11, "5 eV": 8.2}, "colour_CIELAB": {"L*": 75, "a*": 1, "b*": 1, "C*": 1}, "sunlight_absorbed_by_an_opaque_piece_percent": 46, "daylight_through_a_10_nm_film_percent": 29, "width_of_hyperbolic_range_eV": 0.0, "absorption_of_a_small_sphere_in_water_um2_per_um3": {"400 to 700 nm": 18, "700 to 1350 nm": 6.5}, "mean_interband_ε2_from_800_to_2500_nm": 26}, "structure": {"cell": {"a": 3.208, "c": 12.762}, "sites": [["Ru", "1a", 0, 0, 0], ["Rh", "1b", 0, 0, 0.5], ["Rh", "2g", 0, 0, 0.2515], ["In", "2h", 0.5, 0.5, 0.1227], ["In", "2h", 0.5, 0.5, 0.3741]], "relaxed_in": "r²SCAN", "starting_structure": "a calculated one from the Alexandria database"}, "ground_state": {"method": "r²SCAN", "program": "dft", "energy_above_hull_meV_per_atom": 31, "magnetic_order": "none"}, "notes_on_the_results": {"notes": ["The free electrons' plasma energy is 4.07 eV (4.1 across c and 4.0 along c). The mean ε₁ first rises through zero at 1.50 eV, but with an ε₂ of 20 that is too damped to count as a plasmon. The lowest zero that is sharp, or has little loss, is the plasmon at 12.86 eV.", "Up to 8 eV, the mean ε₂ of the transitions between bands has a local peak of 12 at 6.8 eV. It is already over 1 at 0.3 eV, the lowest energy that is looked at, so no onset is given. A clear window, in which it stays under 1 just above the plasmon, is looked for only where the plasmon lies under 5 eV.", "Between 0.5 and 5 eV, a small sphere of it in water absorbs with its most prominent peak at 3.86 eV, where its cross-section for each volume is 43 μm² per μm³ and ε is 0.39 + 6.4i for the polarisation that absorbs most. The sphere's plasmon needs ε₁ near −3.5 and a small ε₂.", "From 1.44 eV to 1.90 eV, ε₁ is negative for one polarisation and positive for another, and that is the widest of several such stretches. But to count as hyperbolic it has to be larger in size than ε₂ in both, and no such range is 0.05 eV wide. Within that stretch it comes nearest at 1.48 eV, where ε is −0.72 + 21i across c and 0.71 + 18i along c."]}, "run_times": {"this_property": ["r²SCAN single point with independent-particle optics (8 atoms, 484 k-points, 242-point k-mesh for the optics, 121 bands, k·p interpolation between the k-points): 70 s on 4 vCPUs (AMD EPYC)."]}}